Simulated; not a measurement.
{"formula": "KCaI3", "space_group": "Cmcm", "property": "orbital make-up of the electronic states", "method": {"name": "r²SCAN+rVV10, with Löwdin's projections of the states", "program": "our DFT code", "known_error": "In our tests on 61 crystals, our DFT code and VASP agreed within 0.05 eV on a centre and 1 point on a share nine times in ten, but another choice of orbitals often changes a share by 10 to 60% of itself, and typically moves a centre by 0.1 eV, or by 0.3 for an early metal's d and 0.7 for a metal's p."}, "notes": ["Our DFT code projects the states on free atoms' orbitals, made orthogonal by Löwdin's method, and our own script averages over energy, so counts and shares are approximate.", "A shell's centre is the mean energy of the middle 80% of its filled states, over all its element's atoms, and its marks are the means around their 10% and 90% points. Its count includes its share of the bonds, so a formally empty shell has one too.", "Energies are from the valence-band top, and states are counted down to −17 eV. A shell may have gaps between its marks, so its centre is a mean and needn't be a level. Weight in a distant band can pull a mark far out, and the centre too.", "The shares of the highest filled and the lowest empty state are means over any states that are degenerate with them. Those within 0.3 eV can differ, since a flatter band nearby can outweigh that state.", "The rest of the states lies in shells that aren't named, such as most elements' outer s, or in no orbital, as between the atoms. Most metals' empty p shells aren't projected on, so their neighbours' counts and shares take in part of that weight.", "The empty d shell of Ca is projected on for the shares, and not for the counts.", "The d shell of Ca is wide enough to take in part of the neighbours' states, so its weight in the filled states can be too high.", "These states are calculated without spin–orbit coupling, which would split I 5p.", "The remaining notes are on the crystal's structure and ground state.", "The gap of a halide in r²SCAN+rVV10 is typically 25 to 35% too narrow, by our tests.", "With spin–orbit coupling a gap in r²SCAN+rVV10 is usually too narrow, so it needn't be nearer the real one than the gap without."], "structure": {"cell": {"a": 4.537, "b": 14.973, "c": 11.579}, "sites": [["K", "4c", 0, 0.2508, 0.25], ["Ca", "4a", 0, 0, 0], ["I", "4c", 0, 0.9272, 0.25], ["I", "8f", 0, 0.362, 0.5574]], "relaxed_in": "r²SCAN+rVV10", "starting_structure": "a calculated one from the Materials Project"}, "values": {"filled_shells": {"K 3p": {"electrons_per_atom": 6.0, "centre_eV": -12.75, "lower_mark_eV": -12.8, "upper_mark_eV": -12.7}, "I 5p": {"electrons_per_atom": 5.7, "centre_eV": -1.19, "lower_mark_eV": -2.2, "upper_mark_eV": -0.3}}, "shares_within_0.3_eV_of_the_valence_band_top_percent": {"I 5p": 98, "Ca 3d": 1, "the rest": 1}, "shares_within_0.3_eV_of_the_conduction_band_bottom_percent": {"Ca 3d": 75, "I 5p": 2, "the rest": 23}, "shares_of_the_highest_filled_state_percent": {"I 5p": 99, "the rest": 1}, "shares_of_the_lowest_empty_state_percent": {"Ca 3d": 72, "I 5p": 1, "the rest": 27}}, "ground_state": {"method": "r²SCAN+rVV10", "program": "our DFT code", "energy_above_hull_meV_per_atom": 0, "magnetic_order": "none"}, "notes_on_the_results": {"notes": ["The highest energy at which K 3p holds most of the states is −12.70 eV, and the next band begins 1.00 eV above that."]}, "run_times": {"this_property": ["Our DFT code, r²SCAN+rVV10 single point with density of states, 2 runs (10 atoms, 108 k-points, 845-point k-mesh for the density of states): 20 to 62 s each on 16 vCPUs.", "Of these, the runs added for the analysis of the shells (methods run: r²SCAN+rVV10) used 5.3 vCPU-minutes.", "Of these, the runs added for the analysis of the band edges (methods run: r²SCAN+rVV10) used 17 vCPU-minutes.", "A calculation may also rest on runs that weren't added for it."]}}